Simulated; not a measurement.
{"formula": "Ti7TaN8", "space_group": "Fm-3m", "property": "core-level shift in X-ray photoemission", "of": {"line": "N 1s", "reference": "TiN, in space group 225"}, "method": {"name": "r²SCAN without spin–orbit coupling, with a core electron lifted to the Fermi level on one atom in a supercell of 64 atoms, and the valence electrons relaxed (ΔSCF). Our own script subtracts the reference crystal's result", "program": "VASP 6.6.1", "known_error": "In our tests on 43 lines of metals it missed the measured shifts by 0.3 eV on average, and Pd's and Pt's in intermetallics were about 0.6 too high."}, "notes": ["The sites of N are numbered as the structure lists them, and a value without a site is the mean over its atoms.", "A positive shift is a higher binding energy than the reference's. The initial-state part is from the level's depth in the ground state, and the screening part is positive where the hole is screened less well than in the reference. Satellites, vibrations and surfaces are left out.", "The level's depth is from the crystal's own cell, and the screening part from two runs of the supercell with the same settings, with the hole and without. There the hole's atom is a species of its own, and the others may have softer PAW files.", "The reference was calculated at its measured structure."], "values": {"binding_energy_from_the_fermi_level_eV": 397.4, "binding_energy_shift_eV": 0.23, "initial_state_part_eV": 0.17, "screening_part_eV": 0.06, "binding_energy_from_the_fermi_level_by_site_eV": {"N1": 397.23, "N2": 397.46}, "binding_energy_shift_by_site_eV": {"N1": 0.06, "N2": 0.29}, "initial_state_part_by_site_eV": {"N1": 0.04, "N2": 0.22}, "screening_part_by_site_eV": {"N1": 0.02, "N2": 0.07}, "counted_from": "the Fermi level", "reference_counted_from": "the Fermi level"}, "structure": {"cell": {"a": 8.513}, "sites": [["Ti", "4a", 0, 0, 0], ["Ti", "24d", 0, 0.25, 0.25], ["Ta", "4b", 0.5, 0.5, 0.5], ["N", "8c", 0.25, 0.25, 0.25], ["N", "24e", 0.2483, 0, 0]], "relaxed_in": "r²SCAN", "starting_structure": "an ordered model of a disordered alloy, made by putting other elements into a structure from the Materials Project or the Crystallography Open Database and relaxing it with the learned potential PET-OMat"}, "ground_state": {"method": "r²SCAN", "program": "our DFT code", "energy_above_hull_meV_per_atom": 30, "magnetic_order": "none"}, "run_times": {"this_property": ["VASP, r²SCAN ground state with its core levels, 2 runs: 46 s (2 atoms, 22×22×22 k-mesh) and 2.3 min (16 atoms, 8×8×8 k-mesh) on 16 vCPUs (AMD EPYC).", "VASP, r²SCAN ΔSCF core-level binding energy from a ground state and a core-hole run, 3 runs: from 6.1 min (54 atoms, 4×4×4 k-mesh) to 13 min (64 atoms, 54 k-points) on 16 vCPUs (AMD EPYC), summing to 30 min.", "Together these used 8.8 vCPU-hours.", "Its runs, timed or not, include those on its reference."]}}